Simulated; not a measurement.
{"formula": "BaAgMnCl6", "space_group": "P-31c", "property": "plasma frequency and Fermi velocity", "method": {"name": "r²SCAN+U+rVV10 (U = 1.7 eV on Mn)", "program": "The DFT code and BoltzTraP2 26.3.1", "known_error": "In our tests on 28 metals, its plasma frequencies missed the measured ones by 13% in the median and were mostly too high, most of all in the magnets Fe and FeSn, at 1.7 and 2.6 times the measured."}, "notes": ["BoltzTraP2 interpolated the bands from 161 irreducible k-points. The sums over the Fermi surface are at 300 K, without spin–orbit coupling. The plasma frequency is Drude's, unscreened. All electrons are taken to have one mean free path λ, which isn't calculated. Correlations that make electrons heavier are left out.", "These figures depend on the U, and this method can leave a real Mott insulator metallic.", "These are the figures of the magnetic order that is given, and can change much with that order.", "The remaining notes are on the crystal's structure and ground state.", "r²SCAN+U+rVV10 can choose the wrong magnetic order, or give one to a crystal that really has none."], "caution": "Some of these results are doubtful; see the notes after them.", "values": {"plasma_frequency_eV": 1.34, "rms_fermi_velocity_1e5_m_per_s": 2.89, "resistivity_times_mean_free_path_1e-16_ohm_m2": 83.7, "lowest_plasma_frequency_eV": 1.13, "highest_plasma_frequency_eV": 1.69, "resistivity_times_mean_free_path_along_best_axis_1e-16_ohm_m2": 55.9, "resistivity_times_mean_free_path_along_worst_axis_1e-16_ohm_m2": 111, "spin_polarisation_of_current_percent": 100}, "structure": {"cell": {"a": 6.944, "c": 11.073}, "sites": [["Ag", "2b", 0, 0, 0], ["Ba", "2c", "1/3", "2/3", 0.25], ["Mn", "2d", "2/3", "1/3", 0.25], ["Cl", "12i", 0.0691, 0.3637, 0.619]], "relaxed_in": "r²SCAN+U+rVV10 (U = 1.7 eV on Mn)", "starting_structure": "a calculated one from the Alexandria database"}, "ground_state": {"method": "r²SCAN+U+rVV10", "program": "dft", "energy_above_hull_meV_per_atom": 90, "magnetic_order": "ferromagnetic"}, "notes_on_the_results": {"notes": ["The plasma frequency is 1.13 eV in the ab plane and 1.69 along c, with a root mean square of 1.34.", "The resistivity times λ is 111 × 10⁻¹⁶ Ω m² in the ab plane and 55.9 along c, with a harmonic mean of 83.7.", "The mean plasma frequency is 1.34 eV for the majority spin and 0.00 eV for the minority spin, which add in squares. In these sums the two spins have 0.21 and 0.00 states per eV and atom. With one relaxation time, the current's spin polarisation is 100%, in favour of the majority spin.", "In this method it has few carriers, whose number rests on a slight overlap of the bands, so these figures are only rough.", "The remaining notes are on the crystal's structure and ground state.", "The Mn ions lie on a symmetry axis and, by a rough count from the net moment, may have their d level partly filled, and no run started from a Jahn–Teller distortion that alternates from ion to ion. So r²SCAN+U+rVV10 could have missed a gap that needs such a distortion, or an order of the orbitals or charges.", "The crystal comes out as a metal with its U, which suits insulators: a U favours moments, and an order of charges or orbitals that would open a gap can be missed."]}, "run_times": {"this_property": ["r²SCAN+U+rVV10 single point with band energies, 5 runs (18 atoms, 245 k-points, spin-polarised): from 17 s (bands at 32 k-points) to 4.3 min (bands at 320 k-points) on 16 vCPUs, summing to 6.3 min.", "BoltzTraP2, band interpolation and Boltzmann transport, 3 runs (18 atoms): from 2 s (4 bands, 32 irreducible k-points) to 3 s (5 bands, 161 irreducible k-points) on 4 vCPUs (AMD EPYC), summing to 7 s.", "Together these used 1.7 vCPU-hours."]}}